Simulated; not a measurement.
{"series": "Guests in place of Mo at the (211) twin boundary of MoSi2 (C11b)", "what_changes": "the guest", "about": "These values are gathered from the members' own records, and the series may have further members that aren't given here. A pair of members is compared in the methods that have both. The methods disagree on it if two put it in opposite orders, each by more than any stated margin, and it's otherwise too close to tell if one is within that margin. Signs are counted likewise. A percentage is null where the mean size is within the margin. Agreement between methods doesn't show that they're right.", "quantities": [{"quantity": "segregation energy, in eV: the guest's lowest form at the boundary less its lowest in the bulk, so negative where it's bound", "methods_and_checks": [{"for": ["Al in place of Mo", "Si in place of Mo", "P in place of Mo", "S in place of Mo", "Cl in place of Mo", "Ti in place of Mo", "Cu in place of Mo", "Ru in place of Mo", "W in place of Mo"], "about": "r²SCAN relaxations, from a learned potential's search, with the other methods as single points on those structures, scaled to their own lattices. They're at 0 K, with one guest in a small periodic cell. A guest is kept to its named sort of site, in the bulk too, though it may prefer another. In our tests on 6 cases in conducting compounds, twice the area moved the lowest segregation energy by 0.03 eV on average (3% of the mean size, and at most 0.05 eV), and the change in the work of separation by 0.02 eV on average (2% of the mean size, and at most 0.03 eV). Harder searches on other potentials found a form over 0.05 eV lower, in the bulk or at the boundary, in 1 of 20 random cases, and on the faces in 1 of 20. The wider cells were of NiAl, RuAl and TiN, the searches were in those, ZrN and TaN, and neither had a silicide or an antisite. The perfect crystal's energy, from which a segregation energy counts, is corrected to a cell of 432 sites, by a method's own change there, or else by that of r²SCAN (or RPBE, for RPBE+D4). In MoSi2 and WSi2 a defect's energy can converge slowly with the cell's size. So a weak binding's sign may differ at a lower coverage. Too few measurements could be compared to pass or fail our segregation energies in conducting compounds. Against the only one, a loosely measured free energy in NiAl, r²SCAN bound the guest too strongly, by 438% of the measured size."}, {"for": ["Mn in place of Mo", "Co in place of Mo"], "about": "r²SCAN relaxations, from a learned potential's search, with the other methods as single points on those structures, scaled to their own lattices. They're at 0 K, with one guest in a small periodic cell. A guest is kept to its named sort of site, in the bulk too, though it may prefer another. In our tests on 6 cases in conducting compounds, twice the area moved the lowest segregation energy by 0.03 eV on average (3% of the mean size, and at most 0.05 eV), and the change in the work of separation by 0.02 eV on average (2% of the mean size, and at most 0.03 eV). Harder searches on other potentials found a form over 0.05 eV lower, in the bulk or at the boundary, in 1 of 20 random cases, and on the faces in 1 of 20. The wider cells were of NiAl, RuAl and TiN, the searches were in those, ZrN and TaN, and neither had a silicide or an antisite. The perfect crystal's energy, from which a segregation energy counts, is corrected to a cell of 432 sites, by a method's own change there, or else by that of r²SCAN (or RPBE, for RPBE+D4). In MoSi2 and WSi2 a defect's energy can converge slowly with the cell's size. So a weak binding's sign may differ at a lower coverage. Too few measurements could be compared to pass or fail our segregation energies in conducting compounds. Against the only one, a loosely measured free energy in NiAl, r²SCAN bound the guest too strongly, by 438% of the measured size."}], "members": [{"member": "Al in place of Mo", "r²SCAN": -1.33, "PBEsol": -1.3, "RPBE": -1.28}, {"member": "Si in place of Mo", "r²SCAN": -2.23, "PBEsol": -2.05, "RPBE": -2.08}, {"member": "P in place of Mo", "r²SCAN": -2.45, "PBEsol": -2.23, "RPBE": -2.14}, {"member": "S in place of Mo", "r²SCAN": -2.4, "PBEsol": -2.18, "RPBE": -2.13}, {"member": "Cl in place of Mo", "note": "A form that counts at the boundary moves three or more of the host's atoms by over 0.6 Å in this narrow cell, so its energy may depend on the coverage. ", "r²SCAN": -2.52, "PBEsol": -2.07, "RPBE": -2.23}, {"member": "Ti in place of Mo", "r²SCAN": -0.59, "PBEsol": -0.52, "RPBE": -0.5}, {"member": "Mn in place of Mo", "r²SCAN": -0.51, "PBEsol": -0.41, "RPBE": -0.44}, {"member": "Co in place of Mo", "r²SCAN": -0.78, "PBEsol": -0.98, "RPBE": -0.88}, {"member": "Cu in place of Mo", "r²SCAN": -1.01, "PBEsol": -0.93, "RPBE": -0.94}, {"member": "Ru in place of Mo", "r²SCAN": -0.55, "PBEsol": -0.54, "RPBE": -0.53}, {"member": "W in place of Mo", "r²SCAN": 0.0, "PBEsol": -0.01, "RPBE": 0.0}], "agreement": {"margin": 0.05, "PBEsol against r²SCAN": {"on_each_member's_sign": {"agree": 10, "disagree": 0, "too_close_to_tell": 1}, "on_each_pair's_order": {"agree": 48, "disagree": 2, "too_close_to_tell": 5}, "mean_difference": 0.105, "mean_absolute_difference_as_percent_of_the_mean_size": 10.9, "mean_absolute_difference_in_changes_between_members_as_percent_of_their_mean_size": 17.2}, "RPBE against r²SCAN": {"on_each_member's_sign": {"agree": 10, "disagree": 0, "too_close_to_tell": 1}, "on_each_pair's_order": {"agree": 51, "disagree": 0, "too_close_to_tell": 4}, "mean_difference": 0.111, "mean_absolute_difference_as_percent_of_the_mean_size": 9.9, "mean_absolute_difference_in_changes_between_members_as_percent_of_their_mean_size": 14.1}}}, {"quantity": "change in the ideal work of separation, in eV for each guest, when the boundary is parted into two free faces, with the guest in its lowest form on or just under either face", "methods_and_checks": [{"for": ["Al in place of Mo", "Si in place of Mo", "P in place of Mo", "S in place of Mo", "Cl in place of Mo", "Ti in place of Mo", "Cu in place of Mo", "Ru in place of Mo", "W in place of Mo"], "about": "r²SCAN relaxations, from a learned potential's search, with the other methods as single points on those structures, scaled to their own lattices. They're at 0 K, with one guest in a small periodic cell. A guest is kept to its named sort of site, in the bulk too, though it may prefer another. In our tests on 6 cases in conducting compounds, twice the area moved the lowest segregation energy by 0.03 eV on average (3% of the mean size, and at most 0.05 eV), and the change in the work of separation by 0.02 eV on average (2% of the mean size, and at most 0.03 eV). Harder searches on other potentials found a form over 0.05 eV lower, in the bulk or at the boundary, in 1 of 20 random cases, and on the faces in 1 of 20. The wider cells were of NiAl, RuAl and TiN, the searches were in those, ZrN and TaN, and neither had a silicide or an antisite. Too few measurements could be compared to pass or fail our changes to cohesion in conducting compounds. r²SCAN had the right sign for 0 of 2 guests that mechanical tests find to strengthen NiAl's boundaries, or for 2 of 2 with the guest left where the cut finds it. No other compound was checked."}, {"for": ["Mn in place of Mo", "Co in place of Mo"], "about": "r²SCAN relaxations, from a learned potential's search, with the other methods as single points on those structures, scaled to their own lattices. They're at 0 K, with one guest in a small periodic cell. A guest is kept to its named sort of site, in the bulk too, though it may prefer another. In our tests on 6 cases in conducting compounds, twice the area moved the lowest segregation energy by 0.03 eV on average (3% of the mean size, and at most 0.05 eV), and the change in the work of separation by 0.02 eV on average (2% of the mean size, and at most 0.03 eV). Harder searches on other potentials found a form over 0.05 eV lower, in the bulk or at the boundary, in 1 of 20 random cases, and on the faces in 1 of 20. The wider cells were of NiAl, RuAl and TiN, the searches were in those, ZrN and TaN, and neither had a silicide or an antisite. Too few measurements could be compared to pass or fail our changes to cohesion in conducting compounds. r²SCAN had the right sign for 0 of 2 guests that mechanical tests find to strengthen NiAl's boundaries, or for 2 of 2 with the guest left where the cut finds it. No other compound was checked."}], "members": [{"member": "Al in place of Mo", "r²SCAN": -1.82, "PBEsol": -1.82, "RPBE": -1.62}, {"member": "Si in place of Mo", "r²SCAN": -2.31, "PBEsol": -2.18, "RPBE": -2.02}, {"member": "P in place of Mo", "r²SCAN": -3.05, "PBEsol": -2.78, "RPBE": -2.83}, {"member": "S in place of Mo", "r²SCAN": -3.59, "PBEsol": -3.35, "RPBE": -3.4}, {"member": "Cl in place of Mo", "note": "A form that counts at the boundary moves three or more of the host's atoms by over 0.6 Å in this narrow cell, so its energy may depend on the coverage. ", "r²SCAN": -4.84, "PBEsol": -4.7, "RPBE": -4.8}, {"member": "Ti in place of Mo", "r²SCAN": -0.23, "PBEsol": -0.23, "RPBE": -0.21}, {"member": "Mn in place of Mo", "r²SCAN": -0.81, "PBEsol": -0.66, "RPBE": -0.64}, {"member": "Co in place of Mo", "r²SCAN": -1.55, "PBEsol": -1.48, "RPBE": -1.34}, {"member": "Cu in place of Mo", "r²SCAN": -1.81, "PBEsol": -1.76, "RPBE": -1.56}, {"member": "Ru in place of Mo", "r²SCAN": -1.1, "PBEsol": -1.04, "RPBE": -0.98}, {"member": "W in place of Mo", "r²SCAN": 0.01, "PBEsol": 0.0, "RPBE": 0.0}], "agreement": {"margin": 0.05, "PBEsol against r²SCAN": {"on_each_member's_sign": {"agree": 10, "disagree": 0, "too_close_to_tell": 1}, "on_each_pair's_order": {"agree": 54, "disagree": 0, "too_close_to_tell": 1}, "mean_difference": 0.1, "mean_absolute_difference_as_percent_of_the_mean_size": 5.3, "mean_absolute_difference_in_changes_between_members_as_percent_of_their_mean_size": 6.5}, "RPBE against r²SCAN": {"on_each_member's_sign": {"agree": 10, "disagree": 0, "too_close_to_tell": 1}, "on_each_pair's_order": {"agree": 54, "disagree": 0, "too_close_to_tell": 1}, "mean_difference": 0.155, "mean_absolute_difference_as_percent_of_the_mean_size": 8.1, "mean_absolute_difference_in_changes_between_members_as_percent_of_their_mean_size": 6.7}}}]}